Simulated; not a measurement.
{"formula": "BHSe", "space_group": "C2/m", "property": "orbital make-up of the electronic states", "method": {"name": "r²SCAN+rVV10, with Löwdin's projections of the states", "program": "our DFT code", "known_error": "In our tests on 61 crystals, our DFT code and VASP agreed within 0.05 eV on a centre and 1 point on a share nine times in ten, but another choice of orbitals often changes a share by 10 to 60% of itself, and typically moves a centre by 0.1 eV, or by 0.3 for an early metal's d and 0.7 for a metal's p."}, "notes": ["Our DFT code projects the states on free atoms' orbitals, made orthogonal by Löwdin's method, and our own script averages over energy, so counts and shares are approximate.", "A shell's centre is the mean energy of the middle 80% of its filled states, over all its element's atoms, and its marks are the means around their 10% and 90% points. Its count includes its share of the bonds, so a formally empty shell has one too.", "Energies are from the valence-band top, and states are counted down to −12 eV, or −17 for B 2p and Se 4p. A shell may have gaps between its marks, so its centre is a mean and needn't be a level. Weight in a distant band can pull a mark far out, and the centre too.", "The shares of the highest filled and the lowest empty state are means over any states that are degenerate with them. Those within 0.3 eV can differ, since a flatter band nearby can outweigh that state.", "These states are calculated without spin–orbit coupling, which would split Se 4p.", "The remaining notes are on the crystal's structure and ground state.", "The gap in r²SCAN+rVV10 is typically 20 to 30% too narrow, by our tests."], "caution": "Some of these results are doubtful; see the notes after them.", "structure": {"cell": {"a": 11.121, "b": 3.261, "c": 4.867, "beta": 90.52}, "sites": [["B", "4i", 0.1549, 0, 0.435], ["H", "4i", 0.0764, 0, 0.2671], ["Se", "4i", 0.336, 0, 0.3006]], "relaxed_in": "r²SCAN+rVV10", "starting_structure": "a calculated one from the Alexandria database"}, "values": {"filled_shells": {"B 2p": {"electrons_per_atom": 2.3, "centre_eV": null, "lower_mark_eV": null, "upper_mark_eV": -1.0}, "H 1s": {"electrons_per_atom": 0.9, "centre_eV": -4.3, "lower_mark_eV": -7.3, "upper_mark_eV": -1.1}, "Se 4p": {"electrons_per_atom": 4.0, "centre_eV": -2.69, "lower_mark_eV": -6.7, "upper_mark_eV": -0.4}}, "shares_within_0.3_eV_of_the_valence_band_top_percent": {"Se 4p": 81, "B 2p": 15, "H 1s": 2, "the rest": 2}, "shares_within_0.3_eV_of_the_conduction_band_bottom_percent": {"Se 4p": 27, "B 2p": 26, "H 1s": 1, "the rest": 47}, "shares_of_the_highest_filled_state_percent": {"Se 4p": 70, "B 2p": 29, "the rest": 1}, "shares_of_the_lowest_empty_state_percent": {"Se 4p": 26, "B 2p": 24, "H 1s": 1, "the rest": 50}}, "ground_state": {"method": "r²SCAN+rVV10", "program": "our DFT code", "energy_above_hull_meV_per_atom": 67, "magnetic_order": "none"}, "notes_on_the_results": {"notes": ["Part of B 2p lies far down, among the s bands, which pull its lower mark down to −12.5 eV, and can pull its centre too, which comes out at −4.11 eV, so neither is given as a value.", "The rest of the states lies in shells that aren't named, such as most elements' outer s, or in no orbital, as between the atoms. At the conduction-band bottom it is so large that the named shells are a poor description."]}, "run_times": {"this_property": ["Our DFT code, r²SCAN+rVV10 single point with density of states (6 atoms, 320 k-points, 3,888-point k-mesh for the density of states): 18 s on 16 vCPUs (Intel Xeon)."]}}